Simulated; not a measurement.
{"formula": "Mn5Ir", "space_group": "Cmmm", "property": "surface energy and work function", "of": {"face": "(0 0 1)", "terminations": ["3 Mn, with Mn2Ir at 1.94 Å beneath it as cut", "Mn2Ir, with 3 Mn at 1.94 Å beneath it as cut"]}, "method": {"name": "r²SCAN on a slab", "program": "dft", "known_error": "In our r²SCAN tests on four faces of Fe and Ni, work functions were 0.25 to 1.0 eV too low, and Fe's mean surface energy matched measurement; other magnets' are untested."}, "notes": ["The slab was started in the crystal's magnetic order, and no other was tried at the face.", "The surface stress is rough: in our test on one face of a metal, it went from 0.8 to 1.9 N/m with the mesh and the thickness.", "The moments are sizes, for each element's outermost atoms, however deep those lie. Each is within a sphere whose radius is about 0.4 of its atom's shortest bond, so a change in that bond at the face changes the value by that alone.", "The cut breaks 36.7 Mn–Mn (2.69 to 2.77 Å) and 18.4 Mn–Ir (2.67 to 2.72 Å) bonds per nm², for the two new faces together.", "The slab's two sides differ, so its energy and stress are their means, and any pair of numbers is in the order of the terminations.", "The slab is bare and stoichiometric. A learned potential (PET-OMat) chose its cut and starting positions, from which r²SCAN relaxed it, with its middle held. A reconstruction may have been missed, and no other thickness was tried.", "The values leave out spin–orbit coupling.", "The remaining notes are on the crystal's structure and ground state.", "A non-collinear magnetic order, of which none was calculated, may be lower.", "r²SCAN can give a metal moments that are too large, or that the real one lacks, and can choose the wrong order.", "r²SCAN's large moments on Mn made several metals' volumes over 5% too large in our tests."], "caution": "The crystal's structure or ground state is in some doubt; see the notes after the results.", "structure": {"cell": {"a": 3.823, "b": 11.395, "c": 3.871}, "sites": [["Mn", "2a", 0, 0, 0], ["Mn", "4i", 0, 0.3381, 0], ["Mn", "4j", 0, 0.1643, 0.5], ["Ir", "2c", 0.5, 0, 0.5]], "relaxed_in": "r²SCAN", "starting_structure": "a calculated one from the Alexandria database", "slab": {"atoms": 18, "thickness_A": 11.6, "surface_cell": {"a": 3.82, "b": 6.01, "gamma": 71.5}}}, "values": {"mean_surface_energy_J_per_m2": 2.06, "work_function_eV": [4.22, 4.3], "mean_tensile_surface_stress_averaged_over_directions_N_per_m": 0.1, "outer_atoms_move_out_from_slab_middle_A": [{"Mn": {"least": -0.09, "greatest": 0.03}}, {"Mn": 0.17, "Ir": -0.15}], "moment_within_spheres_of_topmost_atoms_μB": [{"Mn": 3.98}, {"Mn": 4.13}], "their_moment_within_spheres_in_the_crystal_μB": [{"Mn": {"least": 3.51, "greatest": 3.82}}, {"Mn": 3.59}]}, "ground_state": {"method": "r²SCAN", "program": "dft", "energy_above_hull_meV_per_atom": 12, "magnetic_order": "ferrimagnetic", "kind_of_order_is_decided_in_this_method": false}, "notes_on_the_results": {"notes": ["The remaining notes are on the crystal's structure and ground state.", "The magnetic order is undecided, since the lowest states are too close to rank with confidence."]}, "run_times": {"this_property": ["The learned potential PET-OMat, first guess at the structure, which DFT may not use (6 atoms): 12 s on 4 vCPUs (AMD EPYC).", "The learned potential PET-OMat, screening and relaxations of candidate slabs, 3 runs (at most 96 atoms): from 28 s (1 face) to 1.7 min (13 faces) on 16 vCPUs, summing to 3.1 min.", "r²SCAN relaxation in a fixed cell (30 atoms, 42 k-points, spin-polarised, cell with vacuum, 6 steps): 85 s on 16 vCPUs (AMD EPYC).", "r²SCAN single point (30 atoms, 80 k-points, spin-polarised, cell with vacuum): 75 s on 16 vCPUs (AMD EPYC).", "r²SCAN single point, 3 runs (6 atoms, spin-polarised): from 60 s (2,295 k-points) to 3.4 min (2,520 k-points) on 4 vCPUs, summing to 7.2 min.", "r²SCAN relaxation in a fixed cell, 2 runs (spin-polarised, cell with vacuum, 5 steps): 27 s (12 atoms, 100 k-points) and 1.7 min (18 atoms, 60 k-points) on 16 vCPUs.", "r²SCAN single point, 2 runs (spin-polarised, cell with vacuum): 36 s (12 atoms, 210 k-points) and 94 s (18 atoms, 135 k-points) on 16 vCPUs (Intel Xeon).", "Together these used 3.2 vCPU-hours.", "These runs were for 3 cuts of its faces together."]}}